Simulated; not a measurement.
{"formula": "CrMnRh6", "space_group": "P-6m2", "property": "relaxed structure and formation energy", "method": {"name": "r²SCAN", "program": "dft", "known_error": "On magnetic metals in our tests, it missed measured formation enthalpies by 0.08 eV per atom and volumes by 2% on average. Its competing phases and elements may have used any of our builds. Put on one zero, their energies agreed within 0.13 meV per atom in nine of ten, but about one magnetic run in fifty ended in another state."}, "notes": ["A learned potential took the relaxation's first steps, and DFT finished it. No distortion of lower symmetry was looked for, except any that an order of spins or orbitals brings, so the crystal may be unstable against one.", "The hull is built from a list of measured and predicted phases of these elements, in the same method. Most of those were relaxed by a learned potential and then loosely by DFT, which in a few left the potential's cell as it was.", "In our tests the cohesive energies of 22 transition metals missed by 0.4 eV per atom on average, and a compound carries its elements' errors in proportion.", "The states at the Fermi level are averaged over about 0.1 eV.", "A label such as Rh1 counts that element's sites, in the structure's order.", "The formation energy is relative to antiferromagnetic bcc Cr, antiferromagnetic δ-Mn (lower in r²SCAN than its usual form) and fcc Rh.", "Our list of phases has no other structure of this formula, so none was compared.", "r²SCAN puts the magnetic metals Cr, Fe and Co too low in energy beside many of their compounds, so one that has been made can seem unstable, most of all where that element is among its competing phases. In our tests, the formation energies of CoSb, Co₂P, Zr₂Co, HfCo₂, FeGe, FeSi and Cr₃Si lay about 0.1 to 0.2 eV per atom above measured ones, but those of Pt's alloys with Cr or Fe (CrPt₃, FePt, FePt₃ and Fe₃Pt) lay about as far below.", "r²SCAN can give a metal moments that are too large, or that the real one lacks, and can choose the wrong order."], "structure": {"cell": {"a": 5.404, "c": 4.306}, "sites": [["Cr", "1a", 0, 0, 0], ["Mn", "1d", "1/3", "2/3", 0.5], ["Rh", "3j", 0.5, 0.5, 0], ["Rh", "3k", 0.8353, 0.1647, 0.5]], "relaxed_in": "r²SCAN", "before_relaxation": {"source": "a calculated one from the Open Quantum Materials Database", "space_group": "P-6m2", "cell": {"a": 5.41, "c": 4.293}, "sites": [["Cr", "1a", 0, 0, 0], ["Mn", "1d", "1/3", "2/3", 0.5], ["Rh", "3j", 0.4983, 0.5017, 0], ["Rh", "3k", 0.8359, 0.1641, 0.5]]}}, "values": {"formation_energy_eV_per_atom": -0.169, "energy_above_hull_meV_per_atom": 22, "cohesive_energy_eV_per_atom": 5.09, "band_gap_eV": 0.0, "states_at_fermi_level_per_eV_per_atom": 0.99, "unenhanced_sommerfeld_coefficient_mJ_per_K2_per_mol_of_atoms": 2.34, "density_g_per_cm3": 11.04, "volume_Å3_per_atom": 13.61, "magnetic_order": "antiferromagnetic", "kind_of_order_is_decided_in_this_method": true, "net_moment_μB_per_formula_unit": 0.0, "dimensions_of_bonding": 3, "is_polar": false, "nearest_neighbours_Å": {"Cr–Rh": 2.65, "Mn–Rh": 2.66}, "neighbours": {"Cr": "12 Rh (6 at 2.65 and 6 at 2.70 Å) [anticuboctahedron]", "Mn": "12 Rh (6 at 2.66 and 6 at 2.70 Å) [anticuboctahedron]", "Rh1": "2 Mn at 2.66 Å, 8 Rh (4 at 2.66 and 4 at 2.70 Å) and 2 Cr at 2.70 Å [anticuboctahedron]", "Rh2": "2 Cr at 2.65 Å, 8 Rh (4 at 2.66, 2 at 2.67 and 2 at 2.73 Å) and 2 Mn at 2.70 Å [anticuboctahedron]"}, "shortest_distances_of_other_pairs_Å": {"Cr–Mn": 3.79}, "lowest_mixture_of_other_formulas": [{"formula": "CrRh3", "space_group": "Pm-3m", "share_of_atoms": 0.5, "formation_energy_eV_per_atom": -0.155, "structure_is_from": "the Materials Project"}, {"formula": "MnRh7", "space_group": "Fm-3m", "share_of_atoms": 0.333, "formation_energy_eV_per_atom": -0.129, "structure_is_by_analogy": true}, {"formula": "MnRh", "space_group": "Pm-3m", "share_of_atoms": 0.167, "formation_energy_eV_per_atom": -0.42, "structure_is_from": "the Materials Project"}], "energy_above_that_mixture_meV_per_atom": 22}, "run_times": {"relaxation_and_ground_state": ["The learned potential PET-OMat, first guess at the structure, which DFT may not use (8 atoms): 11 s on 4 vCPUs (AMD EPYC).", "r²SCAN single point, 8 runs (8 atoms, spin-polarised): from 14 s (150 k-points) to 98 s (1,200 k-points) on 4 vCPUs (Intel Xeon), summing to 5.5 min.", "r²SCAN single point, 11 runs (spin-polarised): from 9 s (16 atoms, 320 k-points, light settings) to 2.8 min (32 atoms, 300 k-points) on 16 vCPUs, summing to 13 min.", "r²SCAN relaxation, 6 runs (spin-polarised): from 15 s (8 atoms, 441 k-points, 6 steps) to 4.3 min (32 atoms, 300 k-points, 3 steps) on 16 vCPUs (Intel Xeon), summing to 8.6 min.", "r²SCAN single point with band energies (32 atoms, 300 k-points, bands at 120 k-points, spin-polarised): 3.6 min on 16 vCPUs (AMD EPYC).", "Together these used 7.0 vCPU-hours."]}}